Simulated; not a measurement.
{"formula": "Hf2TaBi", "space_group": "P4/mmm", "property": "relaxed structure and formation energy", "method": {"name": "r²SCAN", "program": "dft", "known_error": "On compounds other than oxides and halides in our tests, it missed measured formation enthalpies by 0.06 eV per atom and volumes by 1.6% on average. Its competing phases and elements may have used any of our builds. Put on one zero, their energies agreed within 0.13 meV per atom in nine of ten, but about one magnetic run in fifty ended in another state."}, "notes": ["A learned potential took the relaxation's first steps, and DFT finished it. No distortion of lower symmetry was looked for, except any that an order of spins or orbitals brings, so the crystal may be unstable against one.", "The values with spin–orbit coupling rest on a further run, with no atom moved. All the others leave it out. In our tests on four compounds of Pb, formation energies lay 0.12 eV per atom below measured enthalpies on average without the coupling, and 0.03 below with it.", "The hull is built from a list of measured and predicted phases of these elements, in the same method. Most of those were relaxed by a learned potential and then loosely by DFT, which in a few left the potential's cell as it was.", "In our tests the cohesive energies of 22 transition metals missed by 0.4 eV per atom on average, and a compound carries its elements' errors in proportion.", "Without spin–orbit coupling, which lowers free atoms of Tl, Pb, Bi and Po, the cohesive energy is too high.", "The states at the Fermi level are averaged over about 0.1 eV.", "The formation energy is relative to hcp Hf, bcc Ta and rhombohedral Bi.", "Our list of phases has no other structure of this formula, so none was compared."], "values": {"formation_energy_eV_per_atom": -0.089, "energy_above_hull_meV_per_atom": 72, "cohesive_energy_eV_per_atom": 5.83, "band_gap_eV": 0.0, "states_at_fermi_level_per_eV_per_atom": 0.61, "unenhanced_sommerfeld_coefficient_mJ_per_K2_per_mol_of_atoms": 1.45, "density_g_per_cm3": 14.52, "volume_Å3_per_atom": 21.35, "magnetic_order": "none", "formation_energy_with_spin_orbit_eV_per_atom": -0.067, "band_gap_with_spin_orbit_eV": 0.0, "states_at_fermi_level_with_spin_orbit_per_eV_per_atom": 0.64, "dimensions_of_bonding": 3, "is_polar": false, "nearest_neighbours_Å": {"Hf–Ta": 3.0, "Hf–Bi": 3.08}, "neighbours": {"Hf": "4 Ta at 3.00 Å, 6 Hf (1 at 3.05, 1 at 3.36 and 4 at 3.65 Å) and 4 Bi at 3.08 Å", "Ta": "8 Hf at 3.00 Å, 2 Bi at 3.20 Å and 4 Ta at 3.65 Å", "Bi": "8 Hf at 3.08 Å and 2 Ta at 3.20 Å"}, "shortest_distances_of_other_pairs_Å": {"Bi–Bi": 3.65}, "lowest_mixture_of_other_formulas": [{"formula": "Hf2Bi", "space_group": "C2/m", "share_of_atoms": 0.75, "formation_energy_eV_per_atom": -0.212, "structure_is_from": "the Materials Project"}, {"formula": "Ta", "space_group": "P-42_1m", "share_of_atoms": 0.25, "formation_energy_eV_per_atom": -0.01, "lies_below_the_elements_reference": true, "structure_is_from": "the Materials Project"}], "energy_above_that_mixture_meV_per_atom": 72}, "structure": {"cell": {"a": 3.651, "c": 6.407}, "sites": [["Hf", "2g", 0, 0, 0.238], ["Ta", "1c", 0.5, 0.5, 0], ["Bi", "1d", 0.5, 0.5, 0.5]], "relaxed_in": "r²SCAN", "before_relaxation": {"source": "a calculated one from the Alexandria database", "space_group": "P4/mmm", "cell": {"a": 3.66, "c": 6.485}, "sites": [["Hf", "2g", 0, 0, 0.2348], ["Ta", "1c", 0.5, 0.5, 0], ["Bi", "1d", 0.5, 0.5, 0.5]]}}, "notes_on_the_results": {"notes": ["No lower state came from starting with parallel or opposed spins."]}, "run_times": {"relaxation_and_ground_state": ["The learned potential PET-MAD, first guess at the structure, which DFT may not use (4 atoms): 14 s on 4 vCPUs (AMD EPYC).", "r²SCAN single point, 12 runs: from 5 s (4 atoms, 392 k-points, light settings) to 29 s (8 atoms, 250 k-points, spin-polarised, light settings) on 4 vCPUs (AMD EPYC), summing to 2.0 min.", "r²SCAN relaxation (4 atoms, 392 k-points, 5 steps): 8 s on 4 vCPUs (AMD EPYC).", "r²SCAN relaxation (4 atoms, 2,366 k-points, 5 steps): 14 s on 16 vCPUs (Intel Xeon).", "r²SCAN single point with band energies (4 atoms, 486 k-points, bands at 233 k-points): 13 s on 4 vCPUs (AMD EPYC).", "r²SCAN single point with density of states (4 atoms, 1,728 k-points): 11 s on 4 vCPUs (AMD EPYC).", "r²SCAN+SOC single point with density of states (4 atoms, 1,728 k-points): 15 s on 16 vCPUs (AMD EPYC).", "Together these used 19 vCPU-minutes."]}}